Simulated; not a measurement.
{"material": "amorphous SiO₂/largely crystalline HfO₂ with an oxide layer of 75% Na and 25% Ta", "family": "dipole layers between amorphous silica and largely crystalline hafnia", "design": {"dopant": "Na", "codopant": "Ta", "share": 25}, "added_cations_1e14_per_cm2": {"Na": 5.44, "Ta": 1.81}, "method": "Learned potentials made this structure. NEP89 quenched the two films, and PET-MAD relaxed them, and then, with every mass set to 25 u, melted the middle of the stack at 5000 K, held it at 3200 K for 4.5 ps, cooled it to 1400 K in 9 ps and then to 100 K, and relaxed it. r²SCAN at 500 eV (PAW, Γ point, dipole correction) then relaxed it for up to 12 steps, towards 0.12 eV/Å. Atoms tagged 0 stayed where the potentials put them, and those tagged 2 moved as one body. The undoped stacks' and crystalline oxides' values were calculated beforehand in the DFT code, with the same PAW files. A threshold shift is the vacuum step of a blank, which is the same stack with a layer of HfO₂, less this stack's.", "check_against_measurements": "This method missed its check: for six elements, differences between mean shifts were 0.32 V off, where 0.25 was allowed and predicting no change gives 0.44. That supports a large change's direction, and not its size. The other quantities are unchecked. No measured shift was compared for Na.", "limits": "There is no silicon channel, gate metal or fixed charge, and the layer was put at the interface by hand. The potentials have no explicit long-range electrostatics. PET-MAD's energies favour large dipoles more than r²SCAN's do, so it probably exaggerates differences between layers. The slab's free faces can set its gap. The melt's height is fixed by an assumed volume for each oxide, which the added thickness mostly repeats.", "note": "This is one small glass. Its step scatters from glass to glass by 0.6 to 1.2 V, depending on the layer, so only the mean of many is a prediction. A state's shares are as the DFT code divides it among the atoms, and another division would give other shares.", "zero_of_the_shifts": "The blank only adds HfO₂ to HfO₂, which should shift nothing, yet its vacuum step lies 0.26 ± 0.05 V from that of the stack with no layer, for an unknown cause. So the zero of these shifts is unsure by about that much, and those from the blank were mostly more negative than the measured ones.", "threshold_shift_of_all_cells_V": {"mean": -1.334, "standard_error": 0.088, "cells": 127, "mean_from_the_stack_with_no_layer": -1.066}, "r2SCAN": {"vacuum_step_hafnia_less_silica_eV": 0.007, "slab_gap_eV": 3.983, "highest_filled_state_shares": {"O": 0.95, "Si": 0.0, "Hf": 0.05, "Na": 0.0, "Ta": 0.0}, "lowest_empty_state_shares": {"O": 0.49, "Si": 0.11, "Hf": 0.02, "Na": 0.08, "Ta": 0.3}, "threshold_shift_V": -1.865, "largest_force_left_eV_per_angstrom": 0.11, "dopants": {"Na": {"effective_coordination_number": 3.95, "oxygen_bond_angstrom": 2.34, "share_of_its_oxygens_on_Si": 0.61, "share_of_its_oxygens_on_Hf": 0.44}, "Ta": {"effective_coordination_number": 4.33, "oxygen_bond_angstrom": 1.884, "share_of_its_oxygens_on_Si": 0.44, "share_of_its_oxygens_on_Hf": 0.56}}, "Si_O_Si_bridges": 43, "oxygens_on_one_Si": 10, "O_O_bonds": 0}, "structure_from_the_learned_potentials": {"cell_angstrom": [10.5, 10.5, 29.0], "elements": "O O Si O Si O O O O O Si Si O O O O O O O Si O O Si O O O O O Si O O O O Si O Si O Si O O Si O O O Si O O O Si O Si Si Si Si Si O O O O O O O O O Si Si Si Si O Si O Si Hf O O O Hf Hf O O O O O O Hf Hf O O O O O O O O O O O O O O O Hf Hf O O Hf Hf O O Hf Hf O O O Hf O O Hf Hf Hf O Hf O O O O O Hf O O Hf Hf O Hf O O O O Hf Hf O O Hf Hf Na O Na O Na O Na Na O O Ta O O O Na Ta", "tags": "0001001101111000001110110011010100000101011001001011111111001111100000001122122121212221211112212222221121111222212211221121211222112111121211121111111111111111", "positions_angstrom": [[3.497, 2.172, 6.574], [4.709, 10.22, 8.901], [0.591, 2.062, 8.936], [7.303, 2.478, 9.572], [2.102, 1.363, 6.584], [1.678, 7.81, 5.476], [0.566, 2.161, 10.538], [6.947, 4.064, 13.855], [9.574, 1.588, 8.592], [8.869, 0.666, 10.826], [7.376, 4.049, 9.876], [9.922, 4.957, 11.407], [3.692, 5.549, 10.652], [1.025, 2.388, 5.918], [9.637, 4.157, 6.667], [4.038, 8.484, 6.128], [7.383, 0.137, 8.543], [5.687, 0.768, 6.734], [5.185, 7.79, 10.83], [7.222, 5.07, 12.605], [10.213, 6.38, 10.659], [10.448, 8.305, 9.209], [4.562, 0.995, 9.913], [6.617, 4.407, 11.265], [1.365, 6.654, 7.856], [8.922, 6.267, 8.287], [7.875, 7.487, 10.296], [2.396, 7.758, 10.091], [2.509, 8.99, 6.234], [6.698, 6.632, 12.651], [2.26, 10.498, 5.708], [3.13, 1.152, 10.724], [4.19, 7.248, 8.504], [8.236, 1.189, 9.411], [9.948, 6.637, 5.941], [6.011, 10.142, 7.875], [7.526, 5.428, 6.247], [3.908, 7.004, 10.098], [5.747, 3.474, 6.648], [3.037, 9.52, 12.306], [4.978, 2.168, 7.188], [8.845, 5.238, 12.617], [0.811, 4.434, 11.877], [4.911, 2.234, 8.831], [9.001, 5.64, 6.795], [5.26, 9.865, 13.555], [5.216, 6.1, 6.608], [1.629, 1.094, 8.132], [10.148, 1.31, 11.631], [0.963, 3.523, 8.295], [3.794, 9.188, 13.695], [9.313, 7.17, 9.582], [2.438, 0.515, 12.108], [2.852, 1.924, 15.006], [6.695, 7.764, 11.402], [3.786, 7.724, 14.341], [2.993, 9.988, 14.894], [0.827, 0.278, 12.077], [6.573, 4.87, 8.701], [2.074, 9.091, 7.786], [7.101, 9.213, 11.995], [5.606, 0.767, 11.147], [9.546, 2.07, 12.912], [2.848, 1.511, 13.34], [6.266, 0.039, 12.458], [6.244, 4.941, 7.094], [4.938, 7.596, 7.136], [1.471, 7.997, 8.782], [6.199, 8.6, 7.408], [1.042, 6.544, 6.257], [1.518, 5.007, 5.974], [0.704, 3.779, 6.693], [9.668, 9.237, 19.288], [6.423, 10.408, 17.611], [6.37, 6.609, 21.709], [9.87, 4.086, 21.519], [6.64, 3.984, 19.431], [8.119, 5.494, 22.001], [8.115, 9.373, 23.455], [7.803, 8.104, 19.088], [6.369, 4.085, 21.517], [6.216, 2.546, 18.061], [2.869, 6.608, 21.711], [7.105, 1.146, 13.236], [4.618, 5.495, 22.001], [1.118, 0.246, 21.987], [8.122, 6.934, 23.521], [8.267, 2.717, 19.468], [9.868, 1.366, 21.701], [0.869, 5.563, 15.73], [4.949, 7.902, 19.645], [9.652, 5.005, 17.684], [1.019, 5.292, 19.842], [4.616, 9.374, 23.459], [4.619, 6.933, 23.524], [8.202, 5.246, 19.862], [6.366, 9.337, 21.505], [4.617, 4.12, 23.47], [9.869, 6.612, 21.699], [4.617, 1.678, 23.516], [9.869, 9.34, 21.503], [6.37, 8.084, 23.092], [0.681, 3.545, 15.959], [1.684, 7.891, 16.746], [2.869, 9.335, 21.505], [4.792, 6.488, 18.418], [10.009, 3.787, 19.345], [1.121, 2.615, 19.853], [1.569, 1.573, 16.044], [1.118, 5.494, 22.0], [9.869, 8.082, 23.086], [1.12, 4.12, 23.472], [1.118, 1.678, 23.518], [2.963, 5.835, 18.18], [2.869, 8.083, 23.092], [2.868, 1.361, 21.7], [7.979, 7.14, 16.151], [4.766, 1.188, 17.758], [9.869, 2.828, 23.099], [6.368, 2.827, 23.097], [3.262, 2.292, 18.557], [1.406, 1.313, 18.287], [8.117, 4.12, 23.473], [4.701, 7.8, 16.852], [2.867, 4.085, 21.516], [4.874, 0.353, 19.744], [10.188, 7.462, 18.46], [4.617, 0.245, 21.985], [1.114, 6.933, 23.521], [6.368, 1.361, 21.703], [8.145, 1.304, 17.939], [2.688, 4.05, 19.415], [8.118, 1.678, 23.52], [1.004, 6.125, 17.657], [9.337, 10.198, 17.599], [4.673, 4.826, 19.797], [0.84, 10.416, 19.58], [1.117, 9.373, 23.458], [8.3, 6.526, 17.954], [8.118, 0.248, 21.986], [3.079, 10.261, 17.602], [8.063, 0.081, 19.823], [6.242, 9.407, 19.446], [2.868, 2.827, 23.095], [2.44, 5.824, 14.186], [10.074, 2.243, 17.731], [2.93, 3.703, 11.947], [1.431, 3.962, 17.752], [7.898, 9.399, 16.017], [9.436, 3.62, 15.006], [9.338, 5.934, 14.814], [1.685, 5.174, 9.775], [6.467, 5.458, 17.954], [4.226, 1.696, 15.826], [8.135, 2.498, 14.233], [8.967, 4.245, 10.229], [2.398, 3.506, 14.79], [7.912, 1.59, 15.824], [5.958, 6.993, 15.026], [3.174, 8.825, 16.413]]}, "structure_after_r2SCAN": {"cell_angstrom": [10.5, 10.5, 29.0], "elements": "O O Si O Si O O O O O Si Si O O O O O O O Si O O Si O O O O O Si O O O O Si O Si O Si O O Si O O O Si O O O Si O Si Si Si Si Si O O O O O O O O O Si Si Si Si O Si O Si Hf O O O Hf Hf O O O O O O Hf Hf O O O O O O O O O O O O O O O Hf Hf O O Hf Hf O O Hf Hf O O O Hf O O Hf Hf Hf O Hf O O O O O Hf O O Hf Hf O Hf O O O O Hf Hf O O Hf Hf Na O Na O Na O Na Na O O Ta O O O Na Ta", "tags": "0001001101111000001110110011010100000101011001001011111111001111100000001122122121212221211112212222221121111222212211221121211222112111121211121111111111111111", "positions_angstrom": [[3.497, 2.172, 6.574], [4.709, 10.22, 8.901], [0.591, 2.062, 8.936], [7.299, 2.476, 9.579], [2.102, 1.363, 6.584], [1.678, 7.81, 5.476], [0.573, 2.178, 10.527], [6.899, 4.186, 13.816], [9.574, 1.588, 8.592], [8.888, 0.668, 10.817], [7.376, 4.049, 9.873], [9.915, 4.962, 11.369], [3.719, 5.63, 10.723], [1.025, 2.388, 5.918], [9.637, 4.157, 6.667], [4.038, 8.484, 6.128], [7.383, 0.137, 8.543], [5.687, 0.768, 6.734], [5.198, 7.885, 10.785], [7.194, 5.164, 12.565], [10.208, 6.382, 10.63], [10.448, 8.305, 9.209], [4.543, 1.01, 9.891], [6.609, 4.475, 11.231], [1.365, 6.654, 7.856], [8.922, 6.267, 8.287], [7.877, 7.551, 10.256], [2.4, 7.786, 10.086], [2.509, 8.99, 6.234], [6.711, 6.736, 12.595], [2.26, 10.498, 5.708], [3.091, 1.209, 10.613], [4.19, 7.248, 8.504], [8.236, 1.189, 9.411], [9.948, 6.637, 5.941], [6.011, 10.142, 7.875], [7.526, 5.428, 6.247], [3.922, 7.062, 10.11], [5.747, 3.474, 6.648], [3.127, 9.635, 12.164], [4.978, 2.168, 7.188], [8.819, 5.282, 12.546], [0.808, 4.451, 11.834], [4.911, 2.234, 8.831], [9.001, 5.64, 6.795], [5.306, 10.003, 13.523], [5.216, 6.1, 6.608], [1.629, 1.094, 8.132], [10.166, 1.324, 11.617], [0.963, 3.523, 8.295], [3.843, 9.303, 13.57], [9.309, 7.186, 9.571], [2.448, 0.6, 12.023], [2.915, 2.181, 14.82], [6.706, 7.864, 11.358], [3.86, 7.844, 14.196], [2.985, 10.124, 14.705], [0.847, 0.29, 12.053], [6.573, 4.87, 8.701], [2.074, 9.091, 7.786], [7.111, 9.313, 11.94], [5.581, 0.833, 11.12], [9.606, 2.14, 12.869], [2.866, 1.659, 13.189], [6.302, 0.156, 12.417], [6.244, 4.941, 7.094], [4.938, 7.596, 7.136], [1.471, 7.997, 8.782], [6.199, 8.6, 7.408], [1.042, 6.544, 6.257], [1.518, 5.007, 5.974], [0.704, 3.779, 6.693], [9.791, 9.512, 19.076], [6.528, 10.684, 17.407], [6.481, 6.926, 21.47], [9.981, 4.403, 21.28], [6.743, 4.292, 19.201], [8.231, 5.81, 21.762], [8.226, 9.689, 23.215], [7.92, 8.408, 18.863], [6.481, 4.401, 21.278], [6.32, 2.833, 17.854], [2.98, 6.925, 21.471], [7.152, 1.292, 13.124], [4.73, 5.811, 21.762], [1.229, 0.563, 21.747], [8.234, 7.25, 23.282], [8.366, 3.022, 19.279], [9.98, 1.682, 21.462], [0.952, 5.827, 15.496], [5.053, 8.168, 19.436], [9.758, 5.29, 17.446], [1.126, 5.59, 19.588], [4.728, 9.69, 23.219], [4.73, 7.25, 23.285], [8.31, 5.549, 19.618], [6.478, 9.654, 21.266], [4.728, 4.436, 23.231], [9.98, 6.928, 21.46], [4.728, 1.995, 23.276], [9.981, 9.656, 21.264], [6.481, 8.4, 22.852], [0.747, 3.822, 15.754], [1.747, 8.18, 16.582], [2.98, 9.651, 21.265], [4.893, 6.771, 18.193], [10.108, 4.087, 19.131], [1.233, 2.922, 19.628], [1.638, 1.843, 15.841], [1.229, 5.811, 21.76], [9.981, 8.398, 22.847], [1.231, 4.437, 23.232], [1.23, 1.994, 23.278], [3.077, 6.105, 17.928], [2.98, 8.4, 22.852], [2.979, 1.677, 21.46], [8.103, 7.446, 15.936], [4.879, 1.471, 17.558], [9.98, 3.144, 22.86], [6.48, 3.143, 22.858], [3.378, 2.6, 18.317], [1.498, 1.61, 18.084], [8.229, 4.436, 23.234], [4.828, 8.137, 16.678], [2.978, 4.401, 21.276], [4.986, 0.647, 19.513], [10.292, 7.738, 18.257], [4.728, 0.561, 21.746], [1.225, 7.249, 23.282], [6.48, 1.678, 21.464], [8.256, 1.572, 17.805], [2.804, 4.342, 19.179], [8.23, 1.994, 23.28], [1.107, 6.402, 17.437], [9.493, 10.498, 17.407], [4.785, 5.127, 19.563], [0.955, 10.718, 19.377], [1.229, 9.689, 23.218], [8.411, 6.824, 17.736], [8.23, 0.564, 21.746], [3.163, 10.561, 17.43], [8.171, 0.375, 19.594], [6.338, 9.671, 19.224], [2.98, 3.143, 22.856], [2.475, 6.066, 13.91], [10.164, 2.546, 17.531], [2.946, 3.807, 12.076], [1.544, 4.232, 17.508], [8.054, 9.713, 15.81], [9.454, 3.842, 14.848], [9.413, 6.202, 14.628], [1.751, 5.15, 9.792], [6.572, 5.762, 17.716], [4.303, 1.923, 15.596], [8.177, 2.669, 14.134], [8.968, 4.234, 10.2], [2.483, 3.75, 14.54], [8.0, 1.749, 15.686], [6.056, 7.277, 14.906], [3.248, 9.098, 16.28]]}, "run_times": ["melt and quench of 2 cells with the learned potential PET-MAD, 64 runs (160 atoms): 1,994 to 6,026 s each on 4 vCPUs (AMD EPYC, Intel Xeon).", "r²SCAN relaxation, 127 runs (160 atoms): 106 to 1,113 s each on 16 vCPUs (AMD EPYC, Intel Xeon).", "HSE06 single point, 4 runs (160 atoms): 590 to 739 s each on 16 vCPUs (AMD EPYC, Intel Xeon)."]}